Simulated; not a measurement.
{"formula": "Cr2Ni5Ru", "space_group": "Immm", "property": "Mössbauer parameters", "of": {"nucleus": "99Ru"}, "method": {"name": "r²SCAN", "program": "dft", "known_error": "In our tests its isomer shifts missed 11 measured ones by 0.06 mm/s on average, of a range of 1.9."}, "notes": ["The parameters are for atoms at rest. Velocities are for the γ ray of 89.4 keV. The coupling is eQVzz, for the excited level's tabulated quadrupole moment Q of +231 mb (Stone, IAEA, INDC(NDS)-0833, 2021).", "The hyperfine field rests on the calculated magnetic order, leaves out its orbital and dipolar parts, which can be as large, and isn't given as a value. In our tests on two oxides, with parallel spins, it was 0.9 and 2.9 times the measured one.", "The isomer shift is against Ru metal, from the density at the nucleus by a straight line that is fitted to the measured shifts of 11 sites. Four of those are complex ions, which we calculated in salts of our own choice. We haven't compared this nucleus's calculated couplings with measured ones.", "The gradients are those of the magnetic state, whose order, uneven filling of the orbitals or slight distortion can give a site a gradient or an asymmetry that the structure's symmetry forbids.", "The remaining notes are on the crystal's structure and ground state.", "r²SCAN puts the magnetic metals Cr, Fe and Co too low in energy beside many of their compounds, so one that has been made can seem unstable, most of all where that element is among its competing phases.", "r²SCAN can give a metal moments that are too large, or that the real one lacks, and can choose the wrong order."], "caution": "The crystal's structure or ground state is in some doubt; see the notes after the results.", "structure": {"cell": {"a": 5.033, "b": 5.05, "c": 7.32}, "sites": [["Cr", "2a", 0, 0, 0], ["Cr", "2d", 0.5, 0, 0.5], ["Ni", "2b", 0, 0.5, 0.5], ["Ni", "8k", 0.25, 0.25, 0.25], ["Ru", "2c", 0.5, 0.5, 0]], "relaxed_in": "r²SCAN", "starting_structure": "a calculated one from the Alexandria database"}, "values": {"sites": {"Ru": {"isomer_shift_mm_per_s": 0.05, "quadrupole_coupling_mm_per_s": 0.34, "Vzz_1e21_V_per_m2": 4.36, "asymmetry": 0.33, "Vzz_axis": "along a (towards a neighbouring Cr)", "contact_hyperfine_field_T": null}}}, "ground_state": {"method": "r²SCAN", "program": "dft", "energy_above_hull_meV_per_atom": 52, "magnetic_order": "ferrimagnetic"}, "notes_on_the_results": {"notes": ["At Ru the calculation gives a contact hyperfine field of −33.2 T, counted as positive along the crystal's net spin moment.", "By Löwdin's projections, Ru's d orbitals hold 7.38 electrons, and dxy + dx²−y² − (dxz + dyz)/2 − dz² is +0.01, with z along the axis of Vzz. These counts move charge from anions to cations, so they compare only between sites with like neighbours, and to about 0.03 electron. A positive imbalance makes Vzz more positive, but uneven p orbitals, which aren't counted, often outweigh it.", "The remaining notes are on the crystal's structure and ground state.", "The ground state leaves out spin–orbit coupling, which is strong on Ru, and can change or remove the moments, and with them the order and any gap."]}, "run_times": {"this_property": ["r²SCAN single point with electric field gradients, 2 runs (8 atoms, spin-polarised): 89 s (1,944 k-points) and 1.7 min (16×16×16 k-mesh) on 16 vCPUs.", "r²SCAN single point (8 atoms, 10×10×10 k-mesh, spin-polarised): 27 s on 16 vCPUs (AMD EPYC).", "Together these used 58 vCPU-minutes."]}}